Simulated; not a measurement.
{"material": "amorphous SiO₂/largely crystalline HfO₂ with an oxide layer of 75% Be and 25% Ta", "family": "dipole layers between amorphous silica and largely crystalline hafnia", "design": {"dopant": "Be", "codopant": "Ta", "share": 25}, "added_cations_1e14_per_cm2": {"Be": 5.44, "Ta": 1.81}, "method": "Learned potentials made this structure. NEP89 quenched the two films, and PET-MAD relaxed them, and then, with every mass set to 25 u, melted the middle of the stack at 5000 K, held it at 3200 K for 4.5 ps, cooled it to 1400 K in 9 ps and then to 100 K, and relaxed it. r²SCAN at 500 eV (PAW, Γ point, dipole correction) then relaxed it for up to 12 steps, towards 0.12 eV/Å. Atoms tagged 0 stayed where the potentials put them, and those tagged 2 moved as one body. The undoped stacks' and crystalline oxides' values were calculated beforehand in the DFT code, with the same PAW files. A threshold shift is the vacuum step of a blank, which is the same stack with a layer of HfO₂, less this stack's.", "check_against_measurements": "This method missed its check: for six elements, differences between mean shifts were 0.32 V off, where 0.25 was allowed and predicting no change gives 0.44. That supports a large change's direction, and not its size. The other quantities are unchecked. No measured shift was compared for Be.", "limits": "There is no silicon channel, gate metal or fixed charge, and the layer was put at the interface by hand. The potentials have no explicit long-range electrostatics. PET-MAD's energies favour large dipoles more than r²SCAN's do, so it probably exaggerates differences between layers. The slab's free faces can set its gap. The melt's height is fixed by an assumed volume for each oxide, which the added thickness mostly repeats.", "note": "This is one small glass. Its step scatters from glass to glass by 0.6 to 1.2 V, depending on the layer, so only the mean of many is a prediction. A state's shares are as the DFT code divides it among the atoms, and another division would give other shares.", "zero_of_the_shifts": "The blank only adds HfO₂ to HfO₂, which should shift nothing, yet its vacuum step lies 0.26 ± 0.05 V from that of the stack with no layer, for an unknown cause. So the zero of these shifts is unsure by about that much, and those from the blank were mostly more negative than the measured ones.", "threshold_shift_of_all_cells_V": {"mean": 0.172, "standard_error": 0.075, "cells": 128, "mean_from_the_stack_with_no_layer": 0.437}, "r2SCAN": {"vacuum_step_hafnia_less_silica_eV": -1.321, "slab_gap_eV": 4.187, "highest_filled_state_shares": {"O": 0.95, "Si": 0.0, "Hf": 0.03, "Be": 0.01, "Ta": 0.0}, "lowest_empty_state_shares": {"O": 0.36, "Si": 0.01, "Hf": 0.25, "Be": 0.01, "Ta": 0.37}, "threshold_shift_V": -0.305, "largest_force_left_eV_per_angstrom": 0.173, "dopants": {"Be": {"effective_coordination_number": 2.95, "oxygen_bond_angstrom": 1.563, "share_of_its_oxygens_on_Si": 0.06, "share_of_its_oxygens_on_Hf": 0.88}, "Ta": {"effective_coordination_number": 4.19, "oxygen_bond_angstrom": 1.887, "share_of_its_oxygens_on_Si": 0.44, "share_of_its_oxygens_on_Hf": 0.56}}, "Si_O_Si_bridges": 43, "oxygens_on_one_Si": 10, "O_O_bonds": 0}, "structure_from_the_learned_potentials": {"cell_angstrom": [10.5, 10.5, 28.0], "elements": "O Si O O O O O O O O O O O Si Si Si O O Si Si O O O O Si Si O Si Si O Si O Si O O O O Si O Si Si O O O Si O O O O O Si O O O O O O O Si O Si O Si O O Si Si Si Si O O O O Hf O O O Hf O O O Hf O O Hf O O Hf Hf O O Hf O O O O Hf O O O O Hf Hf O Hf O Hf Hf O Hf O O O Hf O O Hf O O Hf O O O Hf Hf O Hf O O O O Hf Hf O O Hf O O O O O Hf O O O Be O O O O O Be O Be O Ta Be Be O O Ta O Be", "tags": "1001100011101111001100100000111001101100011111010110100111100001110011001211212221112211222111111221212222212112122211212211211122122112211122211111111111111111111", "positions_angstrom": [[7.592, 8.369, 11.947], [8.002, 7.991, 5.974], [7.133, 3.147, 7.345], [8.166, 6.348, 9.286], [1.355, 6.607, 10.567], [8.863, 3.274, 5.437], [6.727, 7.056, 5.587], [1.797, 2.548, 8.424], [10.142, 7.765, 12.204], [2.753, 4.266, 18.621], [3.448, 7.88, 9.727], [3.029, 1.208, 6.51], [9.288, 10.338, 11.984], [6.059, 8.039, 11.421], [0.49, 3.694, 11.689], [5.419, 5.705, 16.161], [7.755, 9.486, 5.312], [6.931, 1.698, 5.088], [3.656, 3.989, 11.679], [2.906, 10.493, 11.991], [6.109, 5.636, 7.72], [7.339, 0.576, 7.448], [0.209, 3.665, 10.09], [2.779, 5.827, 8.326], [5.842, 5.8, 6.133], [6.678, 1.872, 8.215], [9.803, 2.257, 7.893], [6.895, 0.259, 5.89], [4.078, 9.364, 9.652], [1.897, 6.751, 13.232], [0.772, 6.596, 12.094], [10.271, 7.116, 8.105], [10.006, 3.238, 6.574], [1.314, 0.163, 12.193], [6.126, 6.886, 17.018], [5.298, 10.439, 5.892], [6.595, 4.393, 9.906], [6.18, 3.06, 10.662], [10.113, 4.796, 7.02], [2.876, 5.554, 6.726], [8.895, 7.682, 8.764], [4.296, 3.856, 13.203], [6.828, 3.085, 12.125], [7.916, 0.316, 16.772], [9.103, 8.798, 11.528], [10.258, 2.361, 12.277], [8.03, 8.326, 7.559], [3.591, 5.403, 10.879], [1.516, 6.285, 6.141], [5.474, 9.28, 10.539], [10.493, 0.865, 11.652], [4.183, 9.732, 8.058], [6.903, 1.891, 9.804], [0.881, 2.665, 5.925], [4.234, 6.1, 6.002], [9.192, 8.742, 9.917], [2.951, 8.863, 15.352], [3.204, 0.022, 10.375], [2.792, 6.418, 9.841], [3.01, 3.944, 6.532], [10.464, 6.344, 6.681], [6.355, 4.455, 5.318], [4.367, 0.51, 7.096], [0.045, 5.127, 12.266], [0.147, 1.052, 10.039], [6.645, 5.834, 9.256], [2.219, 2.569, 6.844], [7.271, 3.165, 5.732], [0.354, 2.36, 9.127], [5.939, 6.815, 10.353], [9.401, 7.14, 5.675], [5.075, 1.674, 7.998], [8.682, 8.732, 17.934], [9.117, 10.069, 22.484], [3.91, 7.32, 19.168], [10.467, 0.302, 18.094], [5.617, 8.606, 21.09], [9.191, 6.834, 18.589], [2.117, 0.828, 20.904], [2.118, 3.354, 21.092], [7.368, 0.863, 22.86], [8.797, 5.541, 15.466], [0.318, 4.897, 18.883], [0.325, 5.29, 15.285], [7.366, 7.487, 21.38], [3.866, 6.113, 22.852], [5.567, 1.613, 17.692], [1.909, 0.542, 18.812], [2.118, 10.071, 22.485], [3.868, 8.921, 22.912], [9.115, 0.823, 20.901], [3.874, 2.858, 17.427], [7.954, 2.154, 19.106], [4.269, 1.672, 15.512], [4.39, 6.313, 15.108], [8.548, 5.136, 17.509], [9.372, 3.432, 18.402], [3.868, 0.863, 22.855], [2.118, 8.604, 21.093], [2.762, 3.805, 15.63], [5.618, 6.08, 20.899], [2.18, 6.261, 18.727], [3.867, 2.238, 21.385], [9.117, 3.349, 21.096], [5.618, 4.822, 22.481], [7.364, 3.673, 22.91], [3.866, 7.489, 21.382], [0.364, 1.171, 16.126], [7.366, 8.921, 22.907], [3.511, 7.711, 13.949], [2.108, 1.641, 17.162], [0.369, 3.67, 22.91], [9.759, 2.72, 16.651], [5.618, 10.072, 22.484], [9.119, 8.6, 21.092], [0.365, 6.111, 22.86], [8.456, 0.141, 18.721], [7.349, 7.277, 19.343], [9.121, 6.073, 20.899], [8.655, 8.954, 15.881], [2.112, 6.077, 20.902], [3.868, 3.672, 22.91], [0.513, 7.434, 19.248], [6.02, 0.441, 16.074], [0.367, 7.484, 21.386], [4.981, 9.394, 16.974], [5.679, 8.147, 18.5], [3.38, 9.078, 12.508], [0.368, 8.92, 22.912], [7.367, 6.114, 22.852], [6.496, 10.038, 19.004], [2.117, 4.821, 22.483], [7.366, 2.236, 21.386], [8.097, 7.253, 14.616], [3.766, 1.697, 19.263], [0.368, 2.235, 21.384], [5.617, 3.355, 21.09], [10.117, 10.037, 15.274], [4.967, 4.476, 17.085], [9.815, 7.189, 16.513], [5.62, 0.829, 20.903], [9.118, 4.82, 22.484], [0.365, 0.861, 22.856], [0.566, 2.463, 19.317], [4.563, 2.999, 10.756], [5.455, 0.858, 19.113], [5.566, 7.702, 12.962], [3.604, 1.201, 12.823], [6.76, 1.926, 14.772], [8.624, 3.987, 14.108], [6.875, 9.39, 14.85], [0.64, 6.597, 16.078], [6.624, 4.992, 15.211], [1.433, 3.783, 19.274], [2.117, 3.477, 11.996], [3.144, 2.439, 14.243], [6.883, 8.102, 13.927], [3.416, 9.217, 16.739], [2.611, 9.471, 18.02], [1.974, 6.272, 16.739], [6.883, 3.508, 13.951], [1.445, 1.764, 14.517], [1.786, 4.936, 15.812]]}, "structure_after_r2SCAN": {"cell_angstrom": [10.5, 10.5, 28.0], "elements": "O Si O O O O O O O O O O O Si Si Si O O Si Si O O O O Si Si O Si Si O Si O Si O O O O Si O Si Si O O O Si O O O O O Si O O O O O O O Si O Si O Si O O Si Si Si Si O O O O Hf O O O Hf O O O Hf O O Hf O O Hf Hf O O Hf O O O O Hf O O O O Hf Hf O Hf O Hf Hf O Hf O O O Hf O O Hf O O Hf O O O Hf Hf O Hf O O O O Hf Hf O O Hf O O O O O Hf O O O Be O O O O O Be O Be O Ta Be Be O O Ta O Be", "tags": "1001100011101111001100100000111001101100011111010110100111100001110011001211212221112211222111111221212222212112122211212211211122122112211122211111111111111111111", "positions_angstrom": [[7.442, 8.397, 11.806], [8.002, 7.991, 5.974], [7.133, 3.147, 7.345], [8.133, 6.379, 9.321], [1.196, 6.59, 10.505], [8.863, 3.274, 5.437], [6.727, 7.056, 5.587], [1.797, 2.548, 8.424], [9.948, 7.758, 12.163], [2.097, 4.368, 18.482], [3.255, 7.944, 9.735], [3.029, 1.208, 6.51], [9.147, 10.368, 11.934], [5.919, 8.033, 11.358], [0.412, 3.718, 11.674], [4.93, 5.722, 16.124], [7.755, 9.486, 5.312], [6.931, 1.698, 5.088], [3.6, 4.056, 11.676], [2.782, 10.583, 11.931], [6.109, 5.636, 7.72], [7.339, 0.576, 7.448], [0.246, 3.678, 10.07], [2.779, 5.827, 8.326], [5.842, 5.8, 6.133], [6.678, 1.872, 8.215], [9.803, 2.257, 7.893], [6.895, 0.259, 5.89], [3.958, 9.396, 9.638], [1.688, 6.812, 13.157], [0.578, 6.604, 12.019], [10.271, 7.116, 8.105], [10.006, 3.238, 6.574], [1.179, 0.115, 12.132], [5.58, 6.906, 17.013], [5.298, 10.439, 5.892], [6.61, 4.406, 9.979], [6.085, 3.05, 10.647], [10.113, 4.796, 7.02], [2.876, 5.554, 6.726], [8.895, 7.682, 8.764], [4.352, 3.968, 13.143], [6.607, 2.858, 12.136], [7.378, 0.37, 16.76], [8.953, 8.827, 11.473], [10.19, 2.374, 12.234], [8.03, 8.326, 7.559], [3.456, 5.474, 10.909], [1.516, 6.285, 6.141], [5.341, 9.285, 10.501], [10.375, 0.865, 11.612], [4.183, 9.732, 8.058], [6.853, 1.899, 9.799], [0.881, 2.665, 5.925], [4.234, 6.1, 6.002], [9.189, 8.782, 9.876], [2.581, 8.986, 15.262], [3.103, 0.096, 10.32], [2.669, 6.451, 9.828], [3.01, 3.944, 6.532], [10.464, 6.344, 6.681], [6.355, 4.455, 5.318], [4.367, 0.51, 7.096], [-0.11, 5.125, 12.224], [0.087, 1.065, 10.012], [6.618, 5.829, 9.265], [2.219, 2.569, 6.844], [7.271, 3.165, 5.732], [0.353, 2.365, 9.116], [5.815, 6.815, 10.276], [9.401, 7.14, 5.675], [5.075, 1.674, 7.998], [8.162, 8.792, 17.908], [8.497, 10.138, 22.395], [3.291, 7.391, 19.082], [9.939, 0.376, 17.961], [4.996, 8.674, 21.002], [8.606, 6.853, 18.524], [1.497, 0.897, 20.815], [1.498, 3.422, 21.003], [6.747, 0.931, 22.771], [8.261, 5.596, 15.36], [-0.32, 4.978, 18.786], [-0.186, 5.446, 15.134], [6.746, 7.556, 21.291], [3.245, 6.182, 22.763], [4.947, 1.565, 17.773], [1.349, 0.692, 18.727], [1.497, 10.139, 22.396], [3.248, 8.99, 22.823], [8.495, 0.891, 20.812], [3.312, 2.898, 17.425], [7.347, 2.188, 19.011], [3.746, 1.768, 15.54], [3.963, 6.382, 15.042], [7.962, 5.184, 17.414], [8.744, 3.487, 18.284], [3.247, 0.932, 22.766], [1.497, 8.672, 21.004], [2.213, 3.991, 15.25], [4.998, 6.148, 20.81], [1.572, 6.335, 18.625], [3.247, 2.307, 21.296], [8.497, 3.417, 21.007], [4.997, 4.891, 22.392], [6.744, 3.741, 22.821], [3.245, 7.558, 21.293], [-0.206, 1.238, 16.054], [6.746, 8.99, 22.818], [3.214, 7.832, 13.894], [1.517, 1.813, 17.068], [-0.252, 3.738, 22.821], [9.186, 2.796, 16.532], [4.998, 10.14, 22.395], [8.498, 8.669, 21.003], [-0.256, 6.18, 22.771], [7.976, 0.164, 18.7], [6.773, 7.314, 19.272], [8.5, 6.141, 20.81], [8.126, 9.013, 15.866], [1.491, 6.146, 20.813], [3.247, 3.741, 22.821], [-0.086, 7.503, 19.174], [5.512, 0.522, 16.054], [-0.254, 7.552, 21.297], [4.496, 9.45, 16.989], [5.1, 8.162, 18.458], [3.332, 9.214, 12.485], [-0.253, 8.988, 22.823], [6.746, 6.182, 22.763], [6.072, 10.024, 19.035], [1.496, 4.89, 22.394], [6.746, 2.304, 21.297], [7.606, 7.34, 14.585], [2.996, 1.973, 19.224], [-0.253, 2.304, 21.295], [4.997, 3.424, 21.001], [9.565, 10.094, 15.212], [4.383, 4.51, 17.022], [9.271, 7.25, 16.496], [4.999, 0.898, 20.814], [8.497, 4.889, 22.395], [-0.255, 0.929, 22.767], [-0.071, 2.544, 19.221], [4.449, 3.091, 10.67], [5.169, 0.795, 19.126], [5.348, 7.686, 12.865], [3.372, 1.348, 12.757], [6.274, 2.035, 14.836], [8.058, 4.188, 13.937], [6.302, 9.437, 14.852], [0.078, 6.691, 16.015], [6.153, 5.016, 15.243], [0.791, 3.867, 19.144], [2.046, 3.569, 12.109], [2.644, 2.459, 14.193], [6.401, 8.138, 13.972], [2.937, 9.339, 16.683], [2.101, 9.654, 17.921], [1.45, 6.398, 16.616], [6.313, 3.546, 13.866], [1.057, 1.633, 14.473], [1.305, 5.158, 15.556]]}, "run_times": ["melt and quench of 2 cells with the learned potential PET-MAD, 64 runs (163 atoms): 3,108 to 7,064 s each on 4 vCPUs (AMD EPYC).", "r²SCAN relaxation, 128 runs (163 atoms): 104 to 1,560 s each on 16 vCPUs (AMD EPYC, Intel Xeon).", "HSE06 single point, 4 runs (163 atoms): 369 to 661 s each on 16 vCPUs (AMD EPYC, Intel Xeon)."]}